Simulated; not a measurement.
{"formula": "RuSb2", "space_group": "Pnnm", "property": "relaxed structure and ground state", "method": {"name": "r²SCAN+D4", "program": "dft", "in_general": "The crystal is relaxed with density functional theory in a plane-wave PAW code, using r²SCAN+D4, with spin. That is r²SCAN, a meta-GGA functional, with the D4 correction for dispersion forces. DFT starts from a learned potential's guess (PET-MAD or PET-OMat) where that lies near the starting structure, and from the starting structure too where the guess goes far. A few collinear magnetic orders are tried wherever a moment survives, and the relaxation keeps the starting symmetry unless such an order lowers it. All this is at 0 K, for perfectly ordered crystals, without zero-point energy, spin–orbit coupling or a Hubbard U. D4 adds an attraction between pairs of atoms, whose strength goes by their elements, their numbers of neighbours and their estimated charges, and a term for triples. For many elements the pairs' strength can change abruptly with the number of neighbours, which put steps of up to 40 meV per atom in the energies of their measured crystals as we scaled the cells. Such steps turned up with Be, Na, Mg, K, Ca, Cr, Mn, Fe, Co, Ni, Rb, Sr, Tc, Ru, Pd, In, Sn, Cs, Ba, Eu, Re, Os, Tl and Pb, though seldom with some of them. Smaller ones, of up to about 7 meV per atom, also turned up with some of the other elements, most often Mo and W."}, "notes": ["The dispersion term of r²SCAN+D4 can change abruptly with an atom's number of neighbours. As we scaled measured crystals' cells, this put steps of up to 19 meV per atom in the energies of some with Ru. We didn't check this crystal or its elements' references for such a step. One could make its cell and energy wrong."], "structure": {"cell": {"a": 5.963, "b": 6.694, "c": 3.199}, "sites": [["Ru", "2a", 0, 0, 0], ["Sb", "4g", 0.1821, 0.3588, 0]], "relaxed_in": "r²SCAN+D4", "starting_structure": "a measured one from the Crystallography Open Database", "before_relaxation": {"space_group": "Pnnm", "cell": {"a": 5.951, "b": 6.674, "c": 3.179}, "sites": [["Ru", "2a", 0, 0, 0], ["Sb", "4g", 0.1812, 0.359, 0]]}}, "values": {"volume_Å3_per_atom": 21.28, "density_g_per_cm3": 8.96, "formation_energy_eV_per_atom": -0.305, "band_gap_eV": 0.15, "least_direct_gap_eV": 0.6, "magnetic_order": "none"}, "measured": ["Measured at an unlisted temperature: a = 5.951 Å, b = 6.674 Å and c = 3.179 Å (Acta Chemica Scandinavica A 31, 253, 1977; COD 9009915). The relaxed volume is 1.1% larger. In the measured cell, the relaxed fractional coordinates put every atom within 0.01 Å of its measured place."], "notes_on_the_results": {"notes": ["Relaxed RuSb₂: space group Pnnm, 6 atoms in the primitive cell, 21.28 Å³ per atom, 8.96 g/cm³", "Neighbours: Ru has 6 Sb (2 at 2.64 and 4 at 2.65 Å) and 2 Ru at 3.20 Å. Sb has 3 Ru (1 at 2.64 and 2 at 2.65 Å) and 3 Sb (1 at 2.88 and 2 at 3.20 Å).", "Formation energy: −0.305 eV per atom, from hcp Ru (space group P6_3/mmc) and rhombohedral Sb (space group R-3m).", "Magnetism: no moments survive from a start with parallel spins.", "Band gap (r²SCAN+D4): 0.15 eV, indirect, from the zone-boundary point k = (0.5, 0.5, 0.5) to a point near k = (0, 0, 0.28). The least direct gap is 0.60 eV, at a point near k = (0, 0.3, 0.27). Here k is in the reciprocal axes of the conventional cell."]}, "run_times": {"this_calculation": ["r²SCAN+D4 single point, 3 runs (6 atoms): from 10 s (384 k-points) to 14 s (320 k-points) on 4 vCPUs, summing to 35 s.", "r²SCAN+D4 relaxation (6 atoms, 160 k-points, 6 steps): 55 s on 4 vCPUs (Intel Xeon).", "r²SCAN+D4 single point with band energies, 2 runs (6 atoms, 168 k-points): 8 s (bands at 25 k-points) and 14 s (bands at 167 k-points) on 4 vCPUs (AMD EPYC).", "Together these used 7.5 vCPU-minutes."]}}